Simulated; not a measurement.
{"formula": "Dy2ReC2", "space_group": "Pnma", "property": "orbital make-up of the electronic states", "method": {"name": "r²SCAN, with Löwdin's projections of the states", "program": "our DFT code", "known_error": "In our tests on 61 crystals, our DFT code and VASP agreed within 0.05 eV on a centre and 1 point on a share nine times in ten, but another choice of orbitals often changes a share by 10 to 60% of itself, and typically moves a centre by 0.1 eV, or by 0.3 for an early metal's d and 0.7 for a metal's p."}, "notes": ["Our DFT code projects the states on free atoms' orbitals, made orthogonal by Löwdin's method, and our own script averages over energy, so counts and shares are approximate.", "A shell's centre is the mean energy of the middle 80% of its filled states, over all its element's atoms, and its marks are the means around their 10% and 90% points. Its count includes its share of the bonds, so a formally empty shell has one too.", "Energies are from the Fermi level, and states are counted down to −12 eV, or −17 for Dy 5d and C 2p. A shell may have gaps between its marks, so its centre is a mean and needn't be a level. Weight in a distant band can pull a mark far out, and the centre too.", "Densities of states are of both spins, and are converged to about 5%, except beside narrow peaks and in dips. Those at the Fermi level are averaged over about 0.1 eV, so beside a steep edge they take in its tail.", "The rest of the states lies in shells that aren't named, such as most elements' outer s, or in no orbital, as between the atoms. Most metals' empty p shells aren't projected on, so their neighbours' counts and shares take in part of that weight.", "The d shell of Dy is wide enough to take in part of the neighbours' states, so its weight in the filled states and at the Fermi level can be too high.", "These states are calculated without spin–orbit coupling, which would split Re 5d.", "The remaining notes are on the crystal's structure and ground state.", "Dy is calculated as trivalent, with its 4f electrons held in the core, so their moment and levels are left out. Its PAW file is pslibrary's, regenerated with an added f projector that was set by agreement with VASP.", "The ground state's values with spin–orbit coupling are our DFT code's without it, plus the changes that VASP finds in r²SCAN, since our DFT code can't add it with our PAW files that hold 4f electrons in the core."], "values": {"filled_shells": {"Dy 5d": {"electrons_per_atom": 2.0, "centre_eV": null, "lower_mark_eV": null, "upper_mark_eV": -0.5}, "Re 5d": {"electrons_per_atom": 5.7, "centre_eV": -3.29, "lower_mark_eV": null, "upper_mark_eV": -1.0}, "C 2p": {"electrons_per_atom": 3.3, "centre_eV": -3.43, "lower_mark_eV": -5.3, "upper_mark_eV": -1.6}}, "states_at_the_fermi_level_per_eV_per_atom": 0.37, "mean_states_per_eV_per_atom_in_ranges_from_the_fermi_level": {"−1.5 to 0 eV": 0.39, "−0.3 to 0 eV": 0.33, "0 to 0.3 eV": 0.26, "0 to 1.5 eV": 0.4}, "shares_at_the_fermi_level_percent": {"Dy 5d": 46, "Re 5d": 26, "C 2p": 14, "the rest": 15}, "states_at_the_fermi_level_per_eV_per_atom_of_its_element": {"Dy 5d": 0.42, "Re 5d": 0.48, "C 2p": 0.13}}, "structure": {"cell": {"a": 6.548, "b": 5.106, "c": 9.846}, "sites": [["Dy", "4c", 0.0324, 0.25, 0.2157], ["Dy", "4c", 0.1805, 0.25, 0.5558], ["Re", "4c", 0.2217, 0.25, 0.865], ["C", "4c", 0.321, 0.25, 0.0474], ["C", "4c", 0.4546, 0.25, 0.741]], "relaxed_in": "r²SCAN", "starting_structure": "a calculated one from the Materials Project"}, "ground_state": {"method": "r²SCAN", "program": "our DFT code", "energy_above_hull_meV_per_atom": 0, "magnetic_order_without_4f_moments": "none"}, "notes_on_the_results": {"notes": ["Part of Dy 5d lies far down, among the s bands, which pull its lower mark down to −8.8 eV, and can pull its centre too, which comes out at −2.84 eV, so neither is given as a value.", "Part of Re 5d lies far down, among the s bands, which pull its lower mark down to −7.1 eV, so that isn't given as a value.", "Within 1.5 eV of the Fermi level the density of states, per eV and atom and averaged over about 0.1 eV, is highest (0.61) at −0.85 eV. It stays above half of that from −1.38 to −0.53 eV. Within 1.5 eV of the Fermi level it is lowest (0.18) at +0.30 eV."]}, "run_times": {"this_property": ["Our DFT code, r²SCAN single point with density of states (20 atoms, 168 k-points, 910-point k-mesh for the density of states): 61 s on 16 vCPUs (AMD EPYC)."]}}